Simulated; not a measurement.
{"formula": "FeSiF6", "space_group": "P-1", "property": "band gap", "method": {"name": "HSE06, without phonons or spin–orbit coupling", "program": "dft", "known_error": "In our tests on 44 magnetic insulators of 3d metals, HSE06 missed the measured gap, mostly an edge of absorption, by 0.7 eV on average, and was usually too wide."}, "notes": ["Whether the gap is direct is judged in the zone of the magnetic cell, which is twice as large as the crystal's primitive cell and folds its bands.", "Excitations within a partly filled d shell can absorb light far below this gap.", "The remaining notes are on the crystal's structure and ground state.", "r²SCAN+U can choose the wrong magnetic order, or give one to a crystal that really has none."], "caution": "The crystal's structure or ground state is in some doubt; see the notes after the results.", "values": {"band_gap_eV": 4.33, "gap_type": "indirect, but nearly direct", "least_direct_gap_eV": 4.35, "sizes_of_the_largest_moments_within_atomic_spheres_μB": {"Fe": 3.51}}, "structure": {"cell": {"a": 4.847, "b": 4.92, "c": 5.199, "alpha": 62.79, "beta": 62.45, "gamma": 60.87}, "sites": [["Fe", "1a", 0, 0, 0], ["Si", "1h", 0.5, 0.5, 0.5], ["F", "2i", 0.1581, 0.3967, 0.7273], ["F", "2i", 0.275, 0.8338, 0.2796], ["F", "2i", 0.4031, 0.7213, 0.7189]], "relaxed_in": "r²SCAN+U (U = 2.5 eV on Fe)", "starting_structure": "a calculated one from the Alexandria database"}, "ground_state": {"method": "r²SCAN+U", "program": "dft", "energy_above_hull_meV_per_atom": 0, "band_gap_eV": 3.52, "magnetic_order": "antiferromagnetic", "kind_of_order_is_decided_in_this_method": false}, "notes_on_the_results": {"notes": ["The remaining notes are on the crystal's structure and ground state.", "The magnetic order is undecided, since the lowest states are too close to rank with confidence."]}, "run_times": {"this_property": ["HSE06 single point with band energies (16 atoms, 32 k-points, bands at 4 k-points, spin-polarised): 40 s on 16 vCPUs (AMD EPYC)."]}}